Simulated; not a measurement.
{"fragment": "Ru(dmbd)(CO)3", "formula": "RuC9H10O3", "covered_by": "O*, 12 in the cell, or 7.5 a nm²", "abbreviations": {"dmbd": "2,3-dimethylbutadiene, C6H10"}, "face": "Ru(0001)", "about": "Part of a network of reactions for the thermal atomic layer deposition of Ru on itself. The slab was cut from the crystal at rev-vdW-DF2's lattice (a = 2.711, c = 4.276 Å), and is 6.4 Å thick, with its lowest 50% of atoms held. In rev-vdW-DF2's tests of this slab with Cl, CO and an adatom, a finer k-mesh than the energies' moved an energy of adsorption by up to 0.01 eV (0.5%), a wider cell (where the site was the same) by 0.01 eV (0.6%), and more held layers by 0.07 eV (3.3%), where the percentages are of those energies' mean size.", "method": "Plane-wave PAW DFT in our DFT code. rev-vdW-DF2 made the structures and vibrations, from starts that learned potentials proposed, and r²SCAN+rVV10, optB88-vdW and RPBE are single points on those structures. optB88-vdW is close kin to rev-vdW-DF2, so their agreement shows little. RPBE has no dispersion, so it binds large fragments too weakly, to the slab and to each other. A star marks what is adsorbed. Energies are electronic, with no zero-point energy unless they say so. PET-MAD ran with D3 dispersion. The slab is Ru100, with its lowest 50 atoms held, in a cell of 1.59 nm² by 27.5 Å, with a dipole correction. Its k-mesh is 2×2 shifted for structures and 3×3 shifted for energies, which are extrapolated from a Gaussian smearing of 0.2 eV. Each energy had a search for lower electronic states. rev-vdW-DF2's also tested for a magnet, and the other methods have spin only where it found one. In a bond or a structure the slab's atoms are marked (s) and the layer's (l), and z is from the slab's highest atom under the layer alone. Atoms count as bonded within 1.22 times the sum of their covalent radii plus 0.1 Å, and hollows of different stacking aren't told apart. Wavenumbers are with the slab held still, so by the reduced mass the stretch of a bond to one of its atoms is too low, by up to about half where that atom is much the lighter. The layer is held still too, so the stretch of a heavy atom's bond to one of its light atoms can be several times too low. The layer's copies are spectators, and whatever the equation names is added to them. Every structure has that same count, which stay whole on the slab but are arranged anew, and its energy is taken against the layer alone, as its own search arranged it, which needn't be the lowest way. What is added can squeeze the spectators into the rest of a small cell, which can cost more than on a wide face at this coverage. Only a metal atom that is added, bare or in a complex, may bond to spectators, and not if one of its ligands is their like. Any other bond to one counts as another species, and so as another step. Whether such a layer would form, or last at a process's temperature, isn't tested here.", "the_layer_alone_in_rev-vdW-DF2": {"copies_by_their_bonds": {"O to 3 Ru": 12}}, "known_errors": ["Against 9 binding energies of H, O and small molecules on Ru, Rh and Ir, derived from measurements, the mean absolute error was 0.33 eV (29% of the mean size) in rev-vdW-DF2, 0.49 (43%) in r²SCAN+rVV10, 0.33 (29%) in optB88-vdW and 0.29 (25%) in RPBE. In rev-vdW-DF2, all of them were too strong. RPBE's error is mostly that of NH₃ and two alkanes, which it binds too weakly or not at all. In rev-vdW-DF2, 7 differences between them of over 0.2 eV (0.61 on average) were 25% off, and 100% had the right sign. So rev-vdW-DF2 missed our pass mark (0.2 eV and 25%, with differences under 50% off and 85% right in sign). Trends between faces are barely tested. No measured case had a halogen, a precursor or a large ligand, or was on Mo or a compound.", "In all 26 whole reactions that were checked against tabulated enthalpies (of metal halides, carbonyls and RuO₄), all four methods put the way from the gaseous precursor to the film too far uphill, by a mean 1.6 to 1.9 eV a molecule (47% to 57% of the mean size). Their spread doesn't show this error, and how it's shared among the steps is unknown.", "That check is of clean faces. Among spectators only two values were checked, water's binding among O on Ru and CO's barrier to burning among O on Rh (with 0.44 of a layer, against the measured 0.5), and the mean absolute error was 0.18 eV (20% of the mean size) in rev-vdW-DF2, 0.33 (37%) in r²SCAN+rVV10, 0.18 (21%) in optB88-vdW and 0.27 (30%) in RPBE. These are too few for a pass.", "A lower arrangement may exist. A fragment that is no step's reactant has seldom had such a start.", "Of 161 random states and tops on covered faces, a search twice as long from another seed found one lower by over 0.1 eV for 29 (18%), by 1.12 eV at most, and only a higher one for 25. It found one for 1 of the 2 that had none.", "In 14 random cases with no spin in the narrower cells, VASP's r²SCAN+rVV10 gave the saddles' heights over their two ends within 0.008 eV of this program's on average (1.0% of their mean size), and 0.04 eV at worst."], "search": "The learned potential PET-MAD relaxed 56 starts, and then 32 changes to the lowest. The starts brought the free molecule down onto the layer or into a hole in it, or took its poses from the clean face, so a lower form may lie behind a barrier. Some were set aside, as it broke up (1 start). Another learned potential relaxed the lowest again. DFT relaxed 7 of the proposed structures. The given state is from one that was taken from the path of a step.", "reaction": "Ru(dmbd)(CO)3(g) → Ru(dmbd)(CO)3*", "its_energy_eV": {"covered": {"rev-vdW-DF2": -2.45, "r²SCAN+rVV10": -2.98, "optB88-vdW": -2.32, "RPBE": 0.7, "range": "3.68 eV, 174% of their mean size (0.66 eV without RPBE)", "signs": "differ, but only by RPBE's"}, "clean": {"rev-vdW-DF2": -3.77, "r²SCAN+rVV10": -4.39, "optB88-vdW": -3.63, "RPBE": -0.92}}, "rise_from_the_clean_face_eV": {"rev-vdW-DF2": 1.32, "r²SCAN+rVV10": 1.41, "optB88-vdW": 1.31, "RPBE": 1.62, "range": "0.31 eV, 22% of their mean size (0.10 eV without RPBE)", "signs": "agree"}, "entrance": "PET-MAD pressed the molecule through the layer onto the slab and lifted it off in several ways, and DFT relaxed only the highest point of the lowest one or two, with the height of its centre held and springs that keep its bonds from stretching far, which can raise it. A point whose layer then moved by over 0.8 Å is passed over, so the easiest way in may be lower. It lay 2.3 Å from the slab, and at -0.60 eV against the free molecule in rev-vdW-DF2. So no clear barrier over the gas was seen, but the potential may hide one further in.", "in_rev-vdW-DF2": {"bonded": "Ru to 3 Ru; C to 1 Ru (×2); C to 3 Ru; C to 2 Ru; O to 1 Ru", "bonded_on_the_clean_face": "Ru to 3 Ru; C to 1 Ru (×2); C to 3 Ru; C to 2 Ru; O to 1 Ru", "bonds_to_the_slab_Å": {"Ru1–Ru(s)": [2.62, 2.69, 2.78], "C11–Ru(s)": [2.28], "C18–Ru(s)": [2.08, 2.08, 2.11], "C20–Ru(s)": [2.08, 2.47], "O21–Ru(s)": [2.27], "C22–Ru(s)": [2.16]}, "own_bonds_Å": {"Ru1–C2": 2.23, "Ru1–C5": 2.21, "C2–C5": 1.42, "C5–C6": 1.51, "Ru1–C10": 2.32, "C5–C10": 1.45, "C10–C11": 1.46, "C10–C14": 1.51, "Ru1–O19": 2.27, "C18–O19": 1.24, "Ru1–C20": 1.93, "C20–O21": 1.23, "Ru1–C22": 2.03, "C22–O23": 1.17}, "bader_charge_e": -0.61, "bader_charges_e": {"Ru1": 0.68, "C2": -0.12, "C5": -0.06, "C6": 0.03, "C10": -0.08, "C11": -0.17, "C14": 0.03, "C18": 0.47, "O19": -1.07, "C20": 0.59, "O21": -1.08, "C22": 0.82, "O23": -1.05}, "work_function_eV": {"the_layer_alone": 6.06, "with_it": 5.44}, "wavenumbers_cm-1": "84 90 91 106 127 135 163 168 189 203 214 216 230 251 258 267 287 324 332 364 377 388 396 405 411 427 429 460 467 494 507 547 580 638 711 752 870 912 934 966 988 1007 1013 1027 1172 1216 1316 1347 1369 1372 1398 1421 1432 1436 1451 1474 1478 1536 1863 2929 2943 2983 3011 3022 3042 3054 3078 3083 3139", "to_the_nearest_spectators_Å": ["H13–O(l) 2.26", "H7–O(l) 2.41", "H12–O(l) 2.49"], "structure_Å": "Ru1 0.00 0.00 2.10; C2 -0.23 0.01 4.32; H3 -0.94 0.72 4.75; H4 0.81 0.14 4.62; C5 -0.73 -1.21 3.80; C6 -2.19 -1.55 3.94; H7 -2.64 -1.96 3.02; H8 -2.77 -0.67 4.24; H9 -2.29 -2.31 4.72; C10 0.21 -2.08 3.11; C11 -0.26 -3.15 2.24; H12 0.36 -4.05 2.33; H13 -1.32 -3.39 2.35; C14 1.61 -2.27 3.65; H15 1.58 -3.19 4.27; H16 1.97 -1.45 4.28; H17 2.34 -2.45 2.86; C18 2.49 0.27 1.30; O19 2.22 0.27 2.51; C20 -1.85 0.40 1.70; O21 -2.77 1.11 2.08; C22 0.04 2.03 2.11; O23 0.09 2.89 2.91; Ru(s) 1.22 -0.57 -0.15; Ru(s) -0.13 1.78 -0.03; Ru(s) -1.45 -0.57 -0.09; Ru(s) -0.12 -2.90 -0.02; Ru(s) 3.92 -0.51 0.00; Ru(s) 2.61 1.85 -0.05; Ru(s) -2.85 1.75 -0.10; O(l) -2.89 -4.49 1.15; O(l) -4.16 -2.14 1.16; O(l) 2.54 -4.45 1.21"}, "doubts": ["Some of these results are doubtful; see the notes after them."], "notes_on_the_results": {"doubts": ["Ru(dmbd)(CO)3* has a ligand that touches its Ru only by another atom than the usual C, which is 2.63 Å away.", "In rev-vdW-DF2 2 of 7 starts of Ru(dmbd)(CO)3* didn't stay as they were. The lowest of those became Ru(dmbd)(CO)2* + CO*, 0.21 eV below the given state, which may be short-lived.", "Ru(dmbd)(CO)3* on the clean face has a ligand that touches its Ru only by another atom than the usual C, which is 2.70 Å away.", "In rev-vdW-DF2 1 of 4 starts of Ru(dmbd)(CO)3* on the clean face didn't stay as they were. The lowest of those became Ru(dmbd)(CO)2* + CO*, 0.15 eV above the given state, which may be short-lived."]}, "run_times": ["a search for a fragment's layers with the learned potential PET-MAD (137 atoms): 3,325 s on 16 vCPUs (AMD EPYC).", "anneals by molecular dynamics, and relaxations with a learned potential, and not DFT (112 atoms): 113 s on one shared H100.", "relaxations with a learned potential, and not DFT, 2 runs (112 to 135 atoms): 1 to 4 s each on one shared H100.", "rev-vdW-DF2 relaxation of a slab in our DFT code, 11 runs (112 to 135 atoms): 83 to 2,463 s each on 16 vCPUs (AMD EPYC, Intel Xeon).", "rev-vdW-DF2 single point on a slab in our DFT code, with a search for lower electronic states, 6 runs (112 to 135 atoms): 63 to 974 s each on 16 vCPUs (AMD EPYC).", "a search for a fragment's poses with the learned potential PET-MAD (123 atoms): 978 s on 16 vCPUs (AMD EPYC).", "a search for a fragment's poses among spectators with the learned potential PET-MAD, 2 runs (135 atoms): 970 to 1,163 s each on 16 vCPUs (AMD EPYC).", "r²SCAN+rVV10 single point on a slab in our DFT code, with a search for lower electronic states, 4 runs (112 to 135 atoms): 356 to 691 s each on 16 vCPUs (AMD EPYC).", "optB88-vdW single point on a slab in our DFT code, with a search for lower electronic states, 4 runs (112 to 135 atoms): 93 to 174 s each on 16 vCPUs (AMD EPYC).", "RPBE single point on a slab in our DFT code, with a search for lower electronic states, 4 runs (112 to 135 atoms): 85 to 140 s each on 16 vCPUs (AMD EPYC).", "rev-vdW-DF2 force constants of an adsorbate by finite differences in our DFT code, 4 runs (135 atoms): 1,283 to 2,136 s each on 16 vCPUs (AMD EPYC, Intel Xeon).", "rev-vdW-DF2 relaxation with a molecule's height held in our DFT code, with the learned potential PET-MAD choosing the steps, 2 runs (135 atoms): 667 to 773 s each on 16 vCPUs (AMD EPYC).", "a run of our DFT code that needed more memory (135 atoms): 310 s on 16 vCPUs (AMD EPYC).", "rev-vdW-DF2 single point on a slab in our DFT code, with a search for lower electronic states (135 atoms): 596 s on 32 vCPUs (AMD EPYC)."]}